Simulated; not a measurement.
{"formula": "LiInSe2", "space_group": "Pna2_1", "property": "point defect", "of": {"defect": "In vacancy"}, "method": {"name": "HSE06 supercell at one k-point, with the atoms held where r²SCAN+rVV10 left them after a search in PBEsol, and corrected for its size", "program": "VASP 6.6.1, with our DFT code for the band gap and the permittivities, and pydefect 0.10.1 for the correction", "known_error": "This sort of defect wasn't checked systematically, but donors' levels deeper than 0.1 eV were 0.3 eV from measured ones on average, and anion vacancies' 0.5 eV; it binds localised holes less deeply than our study in r²SCAN, by up to 2 eV in the widest gaps."}, "notes": ["Charges from +3 to −3 were calculated, in a supercell of 48 atoms whose images lie 9.9 Å apart. There, at one mean-value k-point, away from Γ, VASP relaxed 51 defect structures with PBEsol, and then, with r²SCAN+rVV10, the best at each charge that the defect held. A relaxation stops, often at its first step in the second functional, once it is predicted to gain under 4 meV more in the first or 8 meV in the second, and that gain is counted. One that runs out of steps may have up to 50 meV left. The size correction (after Kumagai and Oba) uses a static permittivity of 7.5 to 8.4 by axis.", "The remaining notes are on the crystal's structure and ground state.", "The gap in r²SCAN+rVV10 is typically 20 to 30% too narrow, by our tests."], "caution": "Some of these results are doubtful; see the notes after them.", "values": {"host_band_gap_eV": 2.66, "stable_charges": null, "transition_levels": [{"charges": "+3/+2", "above_valence_band_eV": null, "below_conduction_band_eV": null}, {"charges": "+2/+1", "above_valence_band_eV": null, "below_conduction_band_eV": null}, {"charges": "+1/-1", "above_valence_band_eV": null, "below_conduction_band_eV": null}, {"charges": "-1/-3", "above_valence_band_eV": 2.18, "below_conduction_band_eV": 0.48}]}, "structure": {"cell": {"a": 7.22, "b": 8.419, "c": 6.824}, "sites": [["Li", "4a", 0.0872, 0.1233, 0], ["In", "4a", 0.0802, 0.6257, 0.0019], ["Se", "4a", 0.0811, 0.6307, 0.3823], ["Se", "4a", 0.0824, 0.121, 0.3722]], "relaxed_in": "r²SCAN+rVV10", "starting_structure": "a calculated one from the Materials Project"}, "ground_state": {"method": "r²SCAN+rVV10", "program": "our DFT code", "energy_above_hull_meV_per_atom": 0, "magnetic_order": "none"}, "notes_on_the_results": {"notes": ["VASP then ran HSE06 on seven of the defect's structures and on the perfect cell, with the atoms held. Those are the states that were stable in r²SCAN or might become so, and the hybrid hasn't tested any other charge. The valence-band top is the perfect cell's highest level, moved by r²SCAN's step from its k-point to the true top, and the gap of 2.7 eV is HSE06's by our DFT code.", "As the Fermi level rises through the gap, the defect's charge seems to go from +3 to +2, then +1, then −1, then −3. (+3/+2) isn't settled, and came out 0.21 eV above the valence-band top and 2.45 eV below the conduction-band bottom. (+2/+1) isn't settled, and came out 0.62 eV above the valence-band top and 2.04 eV below the conduction-band bottom. (+1/−1) isn't settled: at a charge of 0, its hole might trap itself in so polar a crystal, and no distortion that would trap it was calculated. Whatever that state's energy, the charges +1 and −1 cross 1.31 eV above the valence-band top and 1.34 eV below the conduction-band bottom, so the acceptor level is at least that deep. The charge of +1 may not be stable at all, since the state at a charge of 0 may lie lower. (−1/−3) lies 2.18 eV above the valence-band top and 0.48 eV below the conduction-band bottom. It takes more than one electron at once (negative U), and there the charge −2 lies 0.15 eV higher.", "Counting from the valence-band top, the study from r²SCAN+rVV10's energies, in the same gap, has (+3/+2) at 0.07 eV; (+2/+1) at 0.56 eV; (+1/−1) unsettled at 1.21 eV; (−1/−2) unsettled at 1.67 eV; (−2/−3) at 2.33 eV. That study's energy at a charge of −2 isn't plain r²SCAN's, whose self-interaction tends to spread a carrier. The trapped hole's energy is taken from its orbital, as calculated in the same structure without that carrier.", "At a charge of −3, its 4 nearest Se (at first 2.59 Å away) move about 0.15 Å inwards. At a charge of −1, one Se atom nearby moves 1.0 Å towards the site, and then has 1 Se at 2.39 Å, 1 Li at 2.63 Å and 1 In at 2.64 Å, while one other Se atom moves 0.9 Å towards the site. At a charge of +1, one Se atom nearby moves 3.2 Å, into the empty site, and then has 3 Se at 2.52 to 2.62 Å. At a charge of +2, with one unpaired electron and 91% of the atoms' spin on four Se, one Se atom nearby moves 2.8 Å, into the empty site, and then has 3 Se at 2.45 to 2.57 Å. At a charge of +3, one Se atom nearby moves 2.6 Å, into the empty site, and then has 3 Se at 2.39 Å.", "With self-interaction taken out, the study in r²SCAN traps a hole 2.33 eV from the valence-band top, at a charge of −2. Methods can differ by half an eV or more on such a carrier, even on one structure.", "At a charge of +3, +1, 0 and −1 at least one starting structure didn't settle, or rearranged the whole cell, and is left out. At a charge of −1 or above, the vacancy's holes can bond the anions around it in many ways. So further starting structures brought those anions together, or moved one towards the empty site. The most promising new structures, if any, were also relaxed in r²SCAN+rVV10, and count where it finds them clearly lower. A still lower one isn't ruled out. That near the valence-band top, and at so high a charge, (+3/+2) may not lie in the gap at all, given the error of the correction for the cell's size.", "At a charge of +1, +2 and +3 it has in effect become Se on In's site beside a vacancy of Se. No barrier to that change was calculated, so a plain vacancy may persist, with other levels. Only the nearest neighbours are listed, so longer bonds may be left out.", "HSE06 often makes so wide a gap too narrow, by a few tenths of an eV or, in the widest, by over 2 eV, so levels may lie further from one edge or both than is given, and one just inside the true gap may be missed.", "Another form of this crystal is 1 meV per atom lower, so this one may be unstable to a distortion that this supercell can't hold."]}, "run_times": {"this_property": ["Our DFT code, r²SCAN single point, 2 runs (16 atoms): 13 s (24 k-points) and 29 s (96 k-points) on 4 vCPUs (Intel Xeon 6975P-C).", "Our DFT code, r²SCAN single point with band energies, 3 runs (16 atoms): from 15 s (24 k-points, bands at 4 k-points) to 53 s (54 k-points, bands at 4 k-points) on 4 vCPUs (Intel Xeon), summing to 2.0 min.", "Our DFT code, HSE06 single point (16 atoms, 36 k-points): 1.8 min on 16 vCPUs (AMD EPYC).", "Our DFT code, r²SCAN DFPT Γ-point phonons, permittivity and Born charges with their ground state (16 atoms, 36 k-points, further k-points of its own for the field's response): 73 s on 16 vCPUs (AMD EPYC).", "pydefect, finite-size charge corrections, 72 runs: 1 to 4 s each on 4 vCPUs, summing to 2.8 min.", "Its runs, timed or not, include those on the perfect crystal, and the semilocal search for the defect's structures."]}}